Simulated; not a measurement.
{"formula": "C16H10CdN6S2", "space_group": "P-1", "property": "Bader charges", "method": {"name": "r²SCAN+rVV10, with Bader's analysis of the density", "program": "our DFT code", "known_error": "In our tests on over 100 crystals, our DFT code's and VASP's mean charges of an element differed by 0.01 e in the median, and by about 0.3 e at most, in perchlorates, where our DFT code's match a calculation with all the electrons."}, "notes": ["Sites are numbered by element in the order of the structure's list, and are given only where an element's atoms differ by 0.05 e or more.", "A Bader charge is not an oxidation state: in a salt it's usually smaller, and in an alloy it also counts how the atoms share the space.", "Our own script averages the atoms' charges, and gives any maximum of the density on a bond between two like atoms of a non-metal or metalloid to those atoms.", "The remaining notes are on the crystal's structure and ground state.", "The gap in r²SCAN+rVV10 is typically 20 to 30% too narrow, by our tests."], "values": {"mean_charges_e": {"Cd": 1.28, "C": 0.19, "N": -0.94, "H": 0.1, "S": 0.14}, "charges_of_unlike_sites_e": {"C1": -0.03, "C2": 0.0, "C3": 0.54, "C4": 0.54, "C5": -0.01, "C6": -0.03, "C7": 0.55, "C8": -0.03, "N1": -0.76, "N2": -0.68, "N3": -1.39}, "mean_basin_volumes_Å3": {"Cd": 15.8, "C": 9.9, "N": 15.5, "H": 5.5, "S": 31.0}}, "structure": {"cell": {"a": 5.862, "b": 7.408, "c": 9.184, "alpha": 89.78, "beta": 74.81, "gamma": 87.78}, "sites": [["Cd", "1a", 0, 0, 0], ["C", "2i", 0.0772, 0.2332, 0.4661], ["C", "2i", 0.1335, 0.7229, 0.4276], ["C", "2i", 0.1524, 0.7933, 0.2829], ["C", "2i", 0.2472, 0.1276, 0.5106], ["C", "2i", 0.3229, 0.6111, 0.4637], ["C", "2i", 0.3277, 0.5859, 0.6142], ["C", "2i", 0.4643, 0.2173, 0.0698], ["C", "2i", 0.4988, 0.5236, 0.3501], ["N", "2i", 0.0191, 0.1079, 0.7525], ["N", "2i", 0.2213, 0.0675, 0.6504], ["N", "2i", 0.3578, 0.8489, 0.9162], ["H", "2i", 0.1123, 0.2793, 0.3506], ["H", "2i", 0.1994, 0.656, 0.7048], ["H", "2i", 0.3112, 0.7723, 0.192], ["H", "2i", 0.4137, 0.0892, 0.4302], ["H", "2i", 0.4986, 0.5368, 0.2327], ["S", "2i", 0.2192, 0.3138, 0.049]], "relaxed_in": "r²SCAN+rVV10", "starting_structure": "a measured one from the Crystallography Open Database"}, "ground_state": {"method": "r²SCAN+rVV10", "program": "our DFT code", "energy_above_hull_meV_per_atom": 286, "magnetic_order": "none"}, "run_times": {"this_property": ["Our DFT code, r²SCAN+rVV10 single point with Bader charges (35 atoms, 112 k-points): 21 s on 16 vCPUs (AMD EPYC)."]}}